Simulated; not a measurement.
{"formula": "TiZnIn", "space_group": "P6_3/mmc", "property": "relaxed structure and formation energy", "method": {"name": "r²SCAN", "program": "dft", "known_error": "On alloys and other crystals with few anions or none in our tests, it missed measured formation enthalpies by 0.05 eV per atom and volumes by 1.5% on average. Its competing phases and elements may have used any of our builds. Put on one zero, their energies agreed within 0.13 meV per atom in nine of ten, but about one magnetic run in fifty ended in another state."}, "notes": ["A learned potential took the relaxation's first steps, and DFT finished it. No distortion of lower symmetry was looked for, except any that an order of spins or orbitals brings, so the crystal may be unstable against one.", "The hull is built from a list of measured and predicted phases of these elements, in the same method. Most of those were relaxed by a learned potential and then loosely by DFT, which in a few left the potential's cell as it was.", "In our tests the cohesive energies of 22 transition metals missed by 0.4 eV per atom on average, and a compound carries its elements' errors in proportion.", "The states at the Fermi level are averaged over about 0.1 eV.", "The formation energy is relative to ω-Ti (lower in r²SCAN than its usual form), hcp Zn and tetragonal In.", "Our list of phases has no other structure of this formula, so none was compared."], "caution": "Some of these results are doubtful; see the notes after them.", "values": {"formation_energy_eV_per_atom": -0.174, "energy_above_hull_meV_per_atom": 99, "cohesive_energy_eV_per_atom": 3.03, "band_gap_eV": 0.0, "states_at_fermi_level_per_eV_per_atom": 0.26, "unenhanced_sommerfeld_coefficient_mJ_per_K2_per_mol_of_atoms": 0.62, "density_g_per_cm3": 7.15, "volume_Å3_per_atom": 17.67, "magnetic_order": "antiferromagnetic", "kind_of_order_is_decided_in_this_method": true, "net_moment_μB_per_formula_unit": 0.0, "dimensions_of_bonding": 3, "is_polar": false, "nearest_neighbours_Å": {"Zn–In": 2.6, "Ti–Zn": 3.0}, "neighbours": {"Ti": "6 Zn at 3.00 Å, 6 In at 3.00 Å and 2 Ti at 3.03 Å", "Zn": "5 In (3 at 2.60 and 2 at 3.03 Å) and 6 Ti at 3.00 Å", "In": "5 Zn (3 at 2.60 and 2 at 3.03 Å) and 6 Ti at 3.00 Å"}, "shortest_distances_of_other_pairs_Å": {"Zn–Zn": 3.99, "In–In": 3.99}, "lowest_mixture_of_other_formulas": [{"formula": "TiZn2", "space_group": "P6_3/mmc", "share_of_atoms": 0.455, "formation_energy_eV_per_atom": -0.29, "structure_is_from": "the Materials Project"}, {"formula": "Ti2In5", "space_group": "P4/mbm", "share_of_atoms": 0.424, "formation_energy_eV_per_atom": -0.251, "structure_is_from": "the Materials Project"}, {"formula": "Ti2ZnIn", "space_group": "P4/mmm", "share_of_atoms": 0.121, "formation_energy_eV_per_atom": -0.283, "structure_is_from": "Alexandria"}], "energy_above_that_mixture_meV_per_atom": 99}, "structure": {"cell": {"a": 4.496, "c": 6.055}, "sites": [["Ti", "2a", 0, 0, 0], ["Zn", "2c", "1/3", "2/3", 0.25], ["In", "2d", "1/3", "2/3", 0.75]], "relaxed_in": "r²SCAN", "before_relaxation": {"source": "a calculated one from the Alexandria database", "space_group": "P6_3/mmc", "cell": {"a": 4.522, "c": 6.08}, "sites": [["Ti", "2a", 0, 0, 0], ["Zn", "2c", "1/3", "2/3", 0.25], ["In", "2d", "1/3", "2/3", 0.75]]}}, "notes_on_the_results": {"notes": ["Only some starts reach its moments, and DFT often gives such a metal moments that the real one lacks, so this one's may not be real.", "In its magnetic order, a distortion strains the crystal by up to 0.3% and shifts atoms by up to 0.01 Å, which is averaged out in the structure that is given.", "It has no gap, as the valence and conduction bands overlap, by at least 0.47 eV."]}, "run_times": {"relaxation_and_ground_state": ["The learned potential PET-MAD, first guess at the structure, which DFT may not use (6 atoms): 14 s on 4 vCPUs (AMD EPYC).", "r²SCAN single point, 13 runs: from 8 s (6 atoms, 384 k-points, light settings) to 37 s (12 atoms, 192 k-points, spin-polarised, light settings) on 4 vCPUs (Intel Xeon), summing to 3.4 min.", "r²SCAN single point (12 atoms, 576 k-points, spin-polarised): 79 s on 16 vCPUs (Intel Xeon).", "r²SCAN relaxation (6 atoms, 567 k-points, 5 steps): 15 s on 4 vCPUs (Intel Xeon).", "r²SCAN relaxation, 3 runs (spin-polarised, 5 steps): from 8 s to 15 s (both of those: 6 atoms, 486 k-points) on 16 vCPUs (Intel Xeon), summing to 37 s.", "r²SCAN single point with band energies, 4 runs (12 atoms, 576 k-points, spin-polarised): from 22 s (bands at 32 k-points) to 65 s (bands at 577 k-points) on 16 vCPUs (Intel Xeon), summing to 2.5 min.", "Together these used 86 vCPU-minutes."]}}